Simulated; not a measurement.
{"formula": "SrCrRuP2", "space_group": "I-4m2", "property": "relaxed structure and formation energy", "method": {"name": "r²SCAN", "program": "dft", "known_error": "On magnetic metals in our tests, it missed measured formation enthalpies by 0.08 eV per atom and volumes by 2% on average. Its competing phases and elements may have used any of our builds. Put on one zero, their energies agreed within 0.13 meV per atom in nine of ten, but about one magnetic run in fifty ended in another state."}, "notes": ["A learned potential took the relaxation's first steps, and DFT finished it. No distortion of lower symmetry was looked for, except any that an order of spins or orbitals brings, so the crystal may be unstable against one.", "The hull is built from a list of measured and predicted phases of these elements, in the same method. Most of those were relaxed by a learned potential and then loosely by DFT, which in a few left the potential's cell as it was.", "In our tests the cohesive energies of 22 transition metals missed by 0.4 eV per atom on average, and a compound carries its elements' errors in proportion.", "The states at the Fermi level are averaged over about 0.1 eV.", "Our list of phases has no other structure of this formula, so none was compared.", "r²SCAN puts the magnetic metals Cr, Fe and Co too low in energy beside many of their compounds, so one that has been made can seem unstable, most of all where that element is among its competing phases. In our tests, the formation energies of CoSb, Co₂P, Zr₂Co, HfCo₂, FeGe, FeSi and Cr₃Si lay about 0.1 to 0.2 eV per atom above measured ones, but those of Pt's alloys with Cr or Fe (CrPt₃, FePt, FePt₃ and Fe₃Pt) lay about as far below.", "r²SCAN can give a metal moments that are too large, or that the real one lacks, and can choose the wrong order."], "values": {"formation_energy_eV_per_atom": -0.912, "energy_above_hull_meV_per_atom": 0, "cohesive_energy_eV_per_atom": 4.58, "band_gap_eV": 0.0, "states_at_fermi_level_per_eV_per_atom": 0.32, "unenhanced_sommerfeld_coefficient_mJ_per_K2_per_mol_of_atoms": 0.75, "density_g_per_cm3": 5.43, "volume_Å3_per_atom": 18.52, "magnetic_order": "antiferromagnetic", "kind_of_order_is_decided_in_this_method": true, "net_moment_μB_per_formula_unit": 0.0, "dimensions_of_bonding": 3, "is_polar": false, "nearest_neighbours_Å": {"Cr–P": 2.34, "Ru–P": 2.34, "Sr–P": 3.29}, "neighbours": {"Sr": "8 P at 3.29 Å [SrP₈ cube]", "Cr": "4 P at 2.34 Å and 4 Ru at 2.82 Å [CrP₄ tetrahedron, angles 106 to 117°]", "Ru": "4 P at 2.34 Å and 4 Cr at 2.82 Å [RuP₄ tetrahedron, angles 106 to 117°]", "P": "2 Cr at 2.34 Å, 2 Ru at 2.34 Å and 4 Sr at 3.29 Å"}, "shortest_distances_of_other_pairs_Å": {"Sr–Cr": 3.53, "Sr–Ru": 3.53, "Sr–Sr": 3.98, "Cr–Cr": 3.98, "Ru–Ru": 3.98}, "lowest_mixture_of_other_formulas": [{"formula": "SrRu2P2", "space_group": "I4/mmm", "share_of_atoms": 0.5, "formation_energy_eV_per_atom": -1.045, "structure_is_from": "the Materials Project"}, {"formula": "Cr2P", "space_group": "P-62m", "share_of_atoms": 0.18, "formation_energy_eV_per_atom": -0.406, "structure_is_from": "the Materials Project"}, {"formula": "Sr5P4", "space_group": "Cmce", "share_of_atoms": 0.18, "formation_energy_eV_per_atom": -1.285, "structure_is_by_analogy": true}, {"formula": "Cr4P3", "space_group": "C2/m", "share_of_atoms": 0.14, "formation_energy_eV_per_atom": -0.501, "structure_is_by_analogy": true}], "energy_above_that_mixture_meV_per_atom": -15}, "structure": {"cell": {"a": 3.985, "c": 11.664}, "sites": [["Sr", "2a", 0, 0, 0], ["Cr", "2c", 0, 0.5, 0.25], ["Ru", "2d", 0, 0.5, 0.75], ["P", "4e", 0, 0, 0.3547]], "relaxed_in": "r²SCAN", "before_relaxation": {"source": "a calculated one from the Alexandria database", "space_group": "I-4m2", "cell": {"a": 4.006, "c": 11.536}, "sites": [["Sr", "2a", 0, 0, 0], ["Cr", "2c", 0, 0.5, 0.25], ["Ru", "2d", 0, 0.5, 0.75], ["P", "4e", 0, 0, 0.3551]]}}, "notes_on_the_results": {"notes": ["Through its 8 P, Sr shares faces with 4 Sr, edges with 4 Sr, 4 Cr and 4 Ru, and corners with 8 Cr and 8 Ru. Through its 4 P, Cr shares edges with 4 Sr and 4 Ru, and corners with 8 Sr and 4 Cr (Cr–P–Cr 117°). Through its 4 P, Ru shares edges with 4 Sr and 4 Cr, and corners with 8 Sr and 4 Ru (Ru–P–Ru 117°).", "The formation energy is relative to fcc Sr (ferromagnetic in r²SCAN, unlike the real metal; the moments lower that metal by about 8 meV per Sr atom), antiferromagnetic bcc Cr, hcp Ru and black P (measured enthalpies usually start from red P or else from white P, which lies higher)."]}, "run_times": {"relaxation_and_ground_state": ["The learned potential PET-OMat, first guess at the structure, which DFT may not use (5 atoms): 8 s on 4 vCPUs (AMD EPYC).", "r²SCAN single point, 8 runs: from 6 s (5 atoms, 400 k-points, light settings) to 26 s (10 atoms, 200 k-points, spin-polarised, light settings) on 4 vCPUs (AMD EPYC), summing to 1.8 min.", "r²SCAN single point, 3 runs (spin-polarised): from 12 s (10 atoms, 288 k-points, light settings) to 15 s (10 atoms, 486 k-points) on 16 vCPUs (AMD EPYC), summing to 40 s.", "r²SCAN relaxation (5 atoms, 400 k-points, spin-polarised, 5 steps): 22 s on 4 vCPUs (AMD EPYC).", "r²SCAN single point with band energies (10 atoms, 486 k-points, bands at 126 k-points, spin-polarised): 22 s on 16 vCPUs (AMD EPYC).", "Together these used 26 vCPU-minutes."]}}